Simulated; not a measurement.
{"formula": "ErPO4", "space_group": "I4_1/amd", "property": "the optical frequencies, with the atoms that move in each", "method": {"name": "lattice dynamics at Γ, starting from the crystal as relaxed in optB86b-vdW", "program": "VASP 6.6.1", "run_in": "optB86b-vdW", "as_run": ["VASP calculated the vibrations at Γ from displacements in optB86b-vdW, for the relaxed crystal."], "in_general": "The harmonic frequencies at the zone centre of the primitive cell are calculated in the ground state's own method and magnetic order, for a metal or an insulator. They leave out the longitudinal shift, anharmonicity and the rest of the zone, so they can't show that a crystal is stable. Against 15 or more crystals' measurements, r²SCAN's and HSE06's highest frequency was typically 2 or 3% off, more if soft. Our DFT code gives the force constants, or VASP the forces on displaced atoms, from which our own scripts take them. The scripts impose the crystal's symmetry and the acoustic sum rule, and find the modes.", "caveats": ["Our PAW files hold the 4f electrons of Er in the core, as those of a trivalent ion, so its 4f moments and levels are left out unless a method treats that shell by name."]}, "notes": ["VASP calculated the vibrations at Γ from displacements in optB86b-vdW, for the relaxed crystal."], "values": {"lowest_optical_vibration_at_Γ_in_cm⁻¹": 105, "highest_vibration_at_Γ_without_the_longitudinal_shift_in_cm⁻¹": 1033}, "structure": {"origin_choice": 2, "cell": {"a": 6.849, "c": 6.001}, "sites": [["Er", "4a", 0, 0.75, 0.125], ["P", "4b", 0, 0.25, 0.375], ["O", "16h", 0, 0.0734, 0.2131]], "relaxed_in": "optB86b-vdW", "starting_structure": "a measured one from the Crystallography Open Database"}, "notes_on_the_results": {"notes": ["Optical vibrations at Γ in cm⁻¹, each with the element that has the largest share of its kinetic energy: 105 (100% O), 129 (×2, 75% Er), 139 (95% Er), 179 (×2, 75% O), 199 (×2, 50% O), 227 (100% O), 262 (55% O), 299 (×2, 72% O), 306 (66% O), 309 (100% O), 334 (×2, 95% O), 398 (100% O), 468 (100% O), 491 (×2, 71% O), 541 (100% O), 551 (×2, 78% O), 611 (65% O), 633 (70% O), 955 (100% O), 962 (×2, 59% O), 969 (100% O), 991 (×2, 60% O), 1031 (56% O), 1033 (61% O). In a polar crystal these are the transverse frequencies.", "Each element's frequency in cm⁻¹, if one of its atoms moved in every primitive cell, all in step, with the other atoms held, as a root mean square over sites and directions: Er 152, P 712 and O 580. The root mean square of all the frequencies at Γ, with the three acoustic ones as zero, is 559 cm⁻¹."]}, "run_times": {"this_calculation": ["VASP, optB86b-vdW forces in one displaced cell for Γ phonons, 8 runs (12 atoms, 4×4×4 k-mesh): 49 to 85 s each on 16 vCPUs, summing to 8.8 min."]}}